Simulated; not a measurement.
{"formula": "CaB2O4", "space_group": "Pbcn", "property": "Seebeck coefficient against doping and temperature", "of": {"carriers": "electrons"}, "method": {"name": "Boltzmann equation at a constant relaxation time, on r²SCAN's bands with spin–orbit coupling", "program": "The DFT code and BoltzTraP2 26.3.1", "known_error": "In our only tests with gaps over 1 eV in r²SCAN, on three oxides and TiCoSb, whose gaps reach 2.2 eV, it fell short of all 14 measured coefficients, typically by a third. Our checks add no k-points between the lines that a note describes, so a value can occasionally be off by several times what they show, above all where many bands cross near an edge, as in a supercell."}, "notes": ["Each mass is that of one parabolic band with as many electrons and the same conductivity or Seebeck coefficient.", "The values without an axis are for grains of all orientations side by side.", "While one sign of carrier conducts, the coefficient depends on how the relaxation time changes with energy, and not on its length. The second set of values has scattering in proportion to the density of states, which in doped crystals missed measurements by more, nearly always falling short, and sometimes had the wrong sign.", "The highest power factor is sought among the dopings of 10¹⁷ to 10²¹ per cm³ that give the coefficient the carriers' own sign, and leave the Fermi level within 0.5 eV of the gap.", "Doping only moves the Fermi level in the static crystal's bands, which is crude at 10²¹ per cm³. Phonon drag and polarons are left out, and whether the crystal can be so doped or so heated isn't calculated.", "The remaining notes are on the crystal's structure and ground state.", "A real form can lie above another if it is made at high pressure or temperature. DFT can also misrank two forms, as r²SCAN puts rutile above anatase, and hcp Co above bcc.", "The gap in r²SCAN is typically 20 to 30% too narrow, by our tests."], "caution": "Some of these results are doubtful; see the notes after them.", "structure": {"cell": {"a": 11.601, "b": 4.284, "c": 6.19}, "sites": [["Ca", "4c", 0, 0.2258, 0.25], ["B", "8d", 0.1924, 0.3287, 0.6263], ["O", "8d", 0.0864, 0.2278, 0.5906], ["O", "8d", 0.2079, 0.3482, 0.1493]], "relaxed_in": "r²SCAN", "starting_structure": "a measured one from the Crystallography Open Database"}, "values": {"net_doping_per_cm3": [1e+18, 1e+19, 1e+20, 1e+21], "seebeck_coefficient_microvolt_per_K": {"300 K": [-414, -222, -74, null], "600 K": [-505, -309, -133, null], "900 K": [-558, -361, -176, null]}, "seebeck_coefficient_with_scattering_by_density_of_states_microvolt_per_K": {"300 K": [-369, -181, -48, null], "600 K": [-457, -263, -95, null], "900 K": [-509, -312, -131, null]}, "seebeck_coefficient_by_axis_microvolt_per_K": {"a": {"300 K": [-413, -222, -73, null], "600 K": [-503, -308, -132, null], "900 K": [-556, -359, -174, null]}, "b": {"300 K": [-414, -222, -73, null], "600 K": [-504, -308, -132, null], "900 K": [-558, -362, -176, null]}, "c": {"300 K": [-415, -223, -74, null], "600 K": [-506, -310, -134, null], "900 K": [-559, -362, -176, null]}}, "conductivity_over_relaxation_time_1e18_per_ohm_m_s": {"300 K": [0.053, 0.53, 5.1, null], "600 K": [0.052, 0.52, 5.0, null], "900 K": [0.05, 0.5, 4.9, null]}, "conductivity_over_relaxation_time_by_axis_1e18_per_ohm_m_s": {"a": {"300 K": [0.04, 0.4, 3.8, null], "600 K": [0.039, 0.39, 3.8, null], "900 K": [0.038, 0.38, 3.7, null]}, "b": {"300 K": [0.047, 0.46, 4.5, null], "600 K": [0.045, 0.45, 4.4, null], "900 K": [0.044, 0.44, 4.3, null]}, "c": {"300 K": [0.072, 0.72, 7.0, null], "600 K": [0.071, 0.71, 6.9, null], "900 K": [0.069, 0.69, 6.8, null]}}, "fermi_level_above_the_conduction_band_bottom_eV": {"300 K": [-0.06, 0.01, 0.14, null], "600 K": [-0.17, -0.05, 0.12, null], "900 K": [-0.31, -0.13, 0.09, null]}, "conductivity_mass_in_electron_masses": {"300 K": [0.53, 0.53, 0.55, null], "600 K": [0.54, 0.55, 0.56, null], "900 K": [0.56, 0.56, 0.57, null]}, "seebeck_mass_in_electron_masses": {"300 K": [0.54, 0.54, 0.55, null], "600 K": [0.55, 0.55, 0.55, null], "900 K": [0.55, 0.55, 0.56, null]}, "highest_power_factor_over_relaxation_time_1e10_W_per_m_K2_s": {"300 K": 3.2, "600 K": 8.9, "900 K": 16}, "doping_at_that_power_factor_per_cm3": {"300 K": 3e+19, "600 K": 1e+20, "900 K": 2e+20}, "seebeck_coefficient_at_that_power_factor_microvolt_per_K": {"300 K": -133, "600 K": -130, "900 K": -138}, "gap_of_these_bands_eV": 5.96}, "ground_state": {"method": "r²SCAN", "program": "dft", "energy_above_hull_meV_per_atom": 22, "magnetic_order": "none"}, "notes_on_the_results": {"notes": ["The bands have a gap of 5.96 eV, against a gap of 5.97 eV without spin–orbit coupling.", "Within 0.3 eV of their bottom, the conduction bands have minima at Γ (one valley).", "The sums count the calculated bands' states within 1.2 eV of the band edges, with BoltzTraP2's limit on the Fermi function's argument (fd._FD_XMAX) set to 60. For the second set, our script finds the mean squared velocity at each energy in bins of 0.005 meV, on up to eight randomly shifted k-meshes.", "BoltzTraP2 interpolated the bands from 567 k-points that symmetry leaves distinct, and misses further points near the edges by about 1 meV. The crystal's lattice planes lie up to 11.6 Å apart, so each k-point near a band edge was put on a line of 16 across the zone, at right angles to those planes. As a check, the sums were repeated with lines of half as many, and with a Fourier series that is smoother from one line to the next, each time with other random shifts. That changes the given tables of Seebeck coefficients and conductivities by 2% or less, with a coefficient's size taken as at least 86 μV/K and at most 500.", "A null Seebeck coefficient at one doping is where the Fermi level would lie over 0.5 eV beyond the gap, which wasn't calculated.", "The remaining notes are on the crystal's structure and ground state.", "The crystal lies 22 meV per atom above another structure of this formula, a measured one (COD 9009534) in space group Pccn."]}, "run_times": {"this_property": ["r²SCAN+SOC single point with band energies, 3 runs (28 atoms, 36 k-points): from 29 s (bands at 31 k-points) to 65 s (bands at 98 k-points) on 16 vCPUs (AMD EPYC), summing to 2.1 min.", "r²SCAN+SOC single point with band energies, 2 runs (28 atoms, 36 k-points, bands at 224 k-points): 4.0 to 6.2 min each on 16 vCPUs (Intel Xeon).", "BoltzTraP2, band interpolation and Boltzmann transport, 3 runs (28 atoms, 20 bands): from 41 s (307 irreducible k-points) to 53 s (567 irreducible k-points) on 4 vCPUs (AMD EPYC), summing to 2.4 min.", "BoltzTraP2, band interpolation and search for valleys (28 atoms, 20 bands, 125 irreducible k-points): 3 s on 4 vCPUs (AMD EPYC).", "Together these used 3.5 vCPU-hours."]}}